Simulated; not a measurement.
{"series": "The ions of MoHₙF3, in the gas", "what_changes": "the number of H ligands, n", "about": "These values are gathered from the members' own records, and the series may have further members that aren't given here. A pair of members is compared in the methods that have both. The methods disagree on it if two put it in opposite orders, each by more than any stated margin, and it's otherwise too close to tell if one is within that margin. Signs are counted likewise. A percentage is null where the mean size is within the margin. Agreement between methods doesn't show that they're right.", "quantities": [{"quantity": "the vertical ionisation energy, in eV", "methods_and_checks": ["Single points in PySCF, in a triple-zeta basis with diffuse functions (quadruple zeta for CCSD(T)), on ωB97X-D3(BJ) structures, with a shared spin–orbit shift and, unless the value is vertical, zero-point energy. A member may never have been made. The check that follows covers only the members that are marked as within it. On 24 measured vertical ionisation energies of transition metals' compounds (d⁰ and d¹⁰ halides and oxides, metallocenes and two carbonyls), ωB97M-V is off by a mean of 0.22 eV (2.3%), which passes the limit of 5% that was set beforehand, as do its trends."], "members": [{"member": "MoF3", "ωB97M-V": 9.95, "PBE0-D3(BJ)": 9.96, "r²SCAN-D4": 9.66, "B2GP-PLYP-D3(BJ)": 9.86, "CCSD(T)": 9.92}, {"member": "MoHF3", "ωB97M-V": 9.94, "PBE0-D3(BJ)": 9.93, "r²SCAN-D4": 9.64, "B2GP-PLYP-D3(BJ)": 9.83, "CCSD(T)": 9.88}, {"member": "MoH2F3", "ωB97M-V": 9.78, "PBE0-D3(BJ)": 9.75, "r²SCAN-D4": 9.47, "B2GP-PLYP-D3(BJ)": 9.65, "CCSD(T)": 9.7}], "agreement": {"margin": 0.05, "all methods": {"on_each_member's_sign": {"agree": 3, "disagree": 0}, "on_each_pair's_order": {"agree": 2, "disagree": 0, "too_close_to_tell": 1}}, "PBE0-D3(BJ) against ωB97M-V": {"on_each_member's_sign": {"agree": 3, "disagree": 0}, "on_each_pair's_order": {"agree": 2, "disagree": 0, "too_close_to_tell": 1}, "mean_difference": -0.01, "mean_absolute_difference_as_percent_of_the_mean_size": 0.2, "mean_absolute_difference_in_changes_between_members_as_percent_of_their_mean_size": 23.5}, "r²SCAN-D4 against ωB97M-V": {"on_each_member's_sign": {"agree": 3, "disagree": 0}, "on_each_pair's_order": {"agree": 2, "disagree": 0, "too_close_to_tell": 1}, "mean_difference": -0.3, "mean_absolute_difference_as_percent_of_the_mean_size": 3.0, "mean_absolute_difference_in_changes_between_members_as_percent_of_their_mean_size": 11.8}, "B2GP-PLYP-D3(BJ) against ωB97M-V": {"on_each_member's_sign": {"agree": 3, "disagree": 0}, "on_each_pair's_order": {"agree": 2, "disagree": 0, "too_close_to_tell": 1}, "mean_difference": -0.11, "mean_absolute_difference_as_percent_of_the_mean_size": 1.1, "mean_absolute_difference_in_changes_between_members_as_percent_of_their_mean_size": 23.5}, "CCSD(T) against ωB97M-V": {"on_each_member's_sign": {"agree": 3, "disagree": 0}, "on_each_pair's_order": {"agree": 2, "disagree": 0, "too_close_to_tell": 1}, "mean_difference": -0.0567, "mean_absolute_difference_as_percent_of_the_mean_size": 0.6, "mean_absolute_difference_in_changes_between_members_as_percent_of_their_mean_size": 29.4}}}, {"quantity": "the adiabatic ionisation energy, in eV", "methods_and_checks": ["Single points in PySCF, in a triple-zeta basis with diffuse functions (quadruple zeta for CCSD(T)), on ωB97X-D3(BJ) structures, with a shared spin–orbit shift and, unless the value is vertical, zero-point energy. A member may never have been made. Each ion has the lowest form that any start reached. Other isomers weren't searched for, and may lie lower. The check that follows covers only the members that are marked as within it. On 23 measured adiabatic ionisation energies of transition metals' compounds (small oxides, carbonyls, Cp compounds and three monofluorides), ωB97M-V is off by a mean of 0.22 eV (2.9%), which passes the limit of 5% that was set beforehand, as do its trends."], "members": [{"member": "MoF3", "ωB97M-V": 9.54, "PBE0-D3(BJ)": 9.53, "r²SCAN-D4": 9.31, "B2GP-PLYP-D3(BJ)": 9.49, "CCSD(T)": 9.55}, {"member": "MoHF3", "ωB97M-V": 9.56, "PBE0-D3(BJ)": 9.53, "r²SCAN-D4": 9.34, "B2GP-PLYP-D3(BJ)": 9.5, "CCSD(T)": 9.54}, {"member": "MoH2F3", "note": "MoH2F3⁺ has 1 new H–H contact at a bonding distance (0.79 Å). So this value isn't comparable with an intact ion's.", "ωB97M-V": 8.77, "PBE0-D3(BJ)": 8.76, "r²SCAN-D4": 8.76, "B2GP-PLYP-D3(BJ)": 8.74, "CCSD(T)": 8.86}], "agreement": {"margin": 0.05, "all methods": {"on_each_member's_sign": {"agree": 3, "disagree": 0}, "on_each_pair's_order": {"agree": 2, "disagree": 0, "too_close_to_tell": 1}}, "PBE0-D3(BJ) against ωB97M-V": {"on_each_member's_sign": {"agree": 3, "disagree": 0}, "on_each_pair's_order": {"agree": 2, "disagree": 0, "too_close_to_tell": 1}, "mean_difference": -0.0167, "mean_absolute_difference_as_percent_of_the_mean_size": 0.2, "mean_absolute_difference_in_changes_between_members_as_percent_of_their_mean_size": 2.5}, "r²SCAN-D4 against ωB97M-V": {"on_each_member's_sign": {"agree": 3, "disagree": 0}, "on_each_pair's_order": {"agree": 2, "disagree": 0, "too_close_to_tell": 1}, "mean_difference": -0.153, "mean_absolute_difference_as_percent_of_the_mean_size": 1.7, "mean_absolute_difference_in_changes_between_members_as_percent_of_their_mean_size": 27.8}, "B2GP-PLYP-D3(BJ) against ωB97M-V": {"on_each_member's_sign": {"agree": 3, "disagree": 0}, "on_each_pair's_order": {"agree": 2, "disagree": 0, "too_close_to_tell": 1}, "mean_difference": -0.0467, "mean_absolute_difference_as_percent_of_the_mean_size": 0.5, "mean_absolute_difference_in_changes_between_members_as_percent_of_their_mean_size": 3.8}, "CCSD(T) against ωB97M-V": {"on_each_member's_sign": {"agree": 3, "disagree": 0}, "on_each_pair's_order": {"agree": 2, "disagree": 0, "too_close_to_tell": 1}, "mean_difference": 0.0267, "mean_absolute_difference_as_percent_of_the_mean_size": 0.4, "mean_absolute_difference_in_changes_between_members_as_percent_of_their_mean_size": 13.9}}}, {"quantity": "the adiabatic electron affinity, in eV", "methods_and_checks": ["Single points in PySCF, in a triple-zeta basis with diffuse functions (quadruple zeta for CCSD(T)), on ωB97X-D3(BJ) structures, with a shared spin–orbit shift and, unless the value is vertical, zero-point energy. A member may never have been made. Each ion has the lowest form that any start reached. Other isomers weren't searched for, and may lie lower. The check that follows covers only the members that are marked as within it. On 36 measured adiabatic electron affinities of transition metals' compounds (mostly oxides and carbonyls, with only two halides), ωB97M-V is off by a mean of 0.20 eV (9.8%), which passes the limit of 12% that was set beforehand, as do its trends."], "members": [{"member": "MoF3", "note": "The triplet of MoF3⁻ lies too close to its quintet to be sure of its spin.", "ωB97M-V": 1.19, "PBE0-D3(BJ)": 1.2, "r²SCAN-D4": 1.17, "B2GP-PLYP-D3(BJ)": 1.22, "CCSD(T)": 1.28}, {"member": "MoHF3", "ωB97M-V": 1.49, "PBE0-D3(BJ)": 1.4, "r²SCAN-D4": 1.31, "B2GP-PLYP-D3(BJ)": 1.43, "CCSD(T)": 1.51}, {"member": "MoH2F3", "ωB97M-V": 2.22, "PBE0-D3(BJ)": 2.09, "r²SCAN-D4": 2.04, "B2GP-PLYP-D3(BJ)": 2.16, "CCSD(T)": 2.22}], "agreement": {"margin": 0.05, "all methods": {"on_each_member's_sign": {"agree": 3, "disagree": 0}, "on_each_pair's_order": {"agree": 3, "disagree": 0}}, "PBE0-D3(BJ) against ωB97M-V": {"on_each_member's_sign": {"agree": 3, "disagree": 0}, "on_each_pair's_order": {"agree": 3, "disagree": 0}, "mean_difference": -0.07, "mean_absolute_difference_as_percent_of_the_mean_size": 4.7, "mean_absolute_difference_in_changes_between_members_as_percent_of_their_mean_size": 13.6}, "r²SCAN-D4 against ωB97M-V": {"on_each_member's_sign": {"agree": 3, "disagree": 0}, "on_each_pair's_order": {"agree": 3, "disagree": 0}, "mean_difference": -0.127, "mean_absolute_difference_as_percent_of_the_mean_size": 7.8, "mean_absolute_difference_in_changes_between_members_as_percent_of_their_mean_size": 15.5}, "B2GP-PLYP-D3(BJ) against ωB97M-V": {"on_each_member's_sign": {"agree": 3, "disagree": 0}, "on_each_pair's_order": {"agree": 3, "disagree": 0}, "mean_difference": -0.03, "mean_absolute_difference_as_percent_of_the_mean_size": 3.1, "mean_absolute_difference_in_changes_between_members_as_percent_of_their_mean_size": 8.7}, "CCSD(T) against ωB97M-V": {"on_each_member's_sign": {"agree": 3, "disagree": 0}, "on_each_pair's_order": {"agree": 3, "disagree": 0}, "mean_difference": 0.0367, "mean_absolute_difference_as_percent_of_the_mean_size": 2.2, "mean_absolute_difference_in_changes_between_members_as_percent_of_their_mean_size": 8.7}}}, {"quantity": "the peak of the total cross section for ionisation by electrons, in Å²", "methods_and_checks": ["The binary-encounter-Bethe (BEB) model, on PySCF's Hartree–Fock orbitals with its threshold moved to DFT's ionisation energy, or on G₀W₀'s levels from ωB97X-D3(BJ). Both have core potentials beyond Ne. On 1 measured peak cross section of a transition metal's compound, BEB on Hartree–Fock's levels is off by 0.30 Å² (2.0%), but that is too few to judge."], "members": [{"member": "MoF3", "BEB on Hartree–Fock's levels": 6.95, "BEB on G₀W₀'s levels": 8.33}, {"member": "MoHF3", "BEB on Hartree–Fock's levels": 7.23, "BEB on G₀W₀'s levels": 8.6}, {"member": "MoH2F3", "BEB on Hartree–Fock's levels": 7.49, "BEB on G₀W₀'s levels": 9.04}], "agreement": {"BEB on G₀W₀'s levels against BEB on Hartree–Fock's levels": {"on_each_member's_sign": {"agree": 3, "disagree": 0}, "on_each_pair's_order": {"agree": 3, "disagree": 0}, "mean_difference": 1.43, "mean_absolute_difference_as_percent_of_the_mean_size": 19.8, "mean_absolute_difference_in_changes_between_members_as_percent_of_their_mean_size": 33.3}}}, {"quantity": "the mean static electronic polarisability, in Å³", "methods_and_checks": ["ωB97M-V without its VV10 term, in PySCF, with all electrons in x2c-TZVPPall and diffuse functions. The polarisability is the electronic part alone, from the dipole in small static fields. The check that follows covers only the members that are marked as within it. On 16 measured polarisabilities (of hydrides, halides, three metallocenes and OsO4), ωB97M-V is off by a mean of 0.31 Å³ (3.6%), which passes the limit of 6% that was set beforehand, as do its trends."], "members": [{"member": "MoF3", "ωB97M-V": 5.41}, {"member": "MoHF3", "ωB97M-V": 5.77}, {"member": "MoH2F3", "ωB97M-V": 6.18}]}]}